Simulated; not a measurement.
{"formula": "C8H7NS", "space_group": "P2_1", "property": "effective masses", "method": {"name": "r²SCAN+rVV10 without spin–orbit coupling or phonons, as the bare bands' conductivity masses, averaged over each edge's carriers at 300 K", "program": "The DFT code and BoltzTraP2 26.3.1"}, "notes": ["A carrier's mass is the harmonic mean over directions.", "The distance to the next band is the least at one k-point, among the states within 0.1 eV of the edge.", "Coordinates of k are in the reciprocal axes of the conventional cell.", "The remaining notes are on the crystal's structure and ground state.", "In a crystal of molecules, the gap in r²SCAN+rVV10 was typically 35 to 45% narrower than by G₀W₀ in our tests."], "caution": "Some of these results are doubtful; see the notes after them.", "structure": {"cell": {"a": 5.9, "b": 7.249, "c": 8.401, "beta": 97.09}, "sites": [["C", "2a", 0.0418, 0, 0.0034], ["C", "2a", 0.0869, 0.9372, 0.2977], ["C", "2a", 0.1177, 0.988, 0.8537], ["C", "2a", 0.1722, 0.9265, 0.1384], ["C", "2a", 0.3259, 0.9038, 0.8381], ["C", "2a", 0.3804, 0.8414, 0.1219], ["C", "2a", 0.4571, 0.8303, 0.9722], ["C", "2a", 0.4558, 0.1068, 0.4501], ["H", "2a", 0.0132, 0.042, 0.7487], ["H", "2a", 0.0986, 0.45, 0.7119], ["H", "2a", 0.1203, 0.5656, 0.984], ["H", "2a", 0.1423, 0.8222, 0.3763], ["H", "2a", 0.3858, 0.8947, 0.7215], ["H", "2a", 0.3822, 0.2625, 0.04], ["H", "2a", 0.4801, 0.7803, 0.2259], ["N", "2a", 0.3491, 0.5804, 0.5184], ["S", "2a", 0.1774, 0.1511, 0.4102]], "relaxed_in": "r²SCAN+rVV10", "starting_structure": "a measured one from the Crystallography Open Database"}, "values": {"electron_mass_mₑ": 2.5, "electron_masses_by_direction_mₑ": {"along [101]": 1.9, "along b": 2.0, "at 19° from [10−1]": 5.7}, "electron_density_of_states_mass_mₑ": 2.6, "effective_density_of_conduction_states_at_300_K_per_cm3": 1.1e+20, "conduction_bottom_at": "Γ", "distance_to_the_next_conduction_band_eV": 0.34, "hole_mass_mₑ": 5.4, "hole_masses_by_direction_mₑ": {"at 23° from the normal to the bc plane": 3.1, "along b": 7.5, "at 10° from [10−1]": 9.5}, "hole_density_of_states_mass_mₑ": 6.1, "effective_density_of_valence_states_at_300_K_per_cm3": 3.8e+20, "valence_top_at": "zone-boundary point k = (0.5, 0, 0)", "distance_to_the_next_valence_band_eV": 0.0}, "ground_state": {"method": "r²SCAN+rVV10", "program": "dft", "energy_above_hull_meV_per_atom": 234, "magnetic_order": "none"}, "notes_on_the_results": {"notes": ["The remaining notes are on the crystal's structure and ground state.", "Its volume ends 6% smaller than in the measured structure from which it began. The calculation leaves out thermal and zero-point expansion."], "on_the_method": {"known_error": "We have no test on crystals of molecules or on bands as narrow as its holes', whose masses depend strongly on the functional, and whose real carriers often hop as small polarons."}}, "run_times": {"this_property": ["r²SCAN+rVV10 single point with band energies, 5 runs (34 atoms, 24 k-points): from 13 s (bands at 52 k-points) to 33 s (bands at 320 k-points) on 16 vCPUs (AMD EPYC), summing to 2.0 min.", "BoltzTraP2, band interpolation and Boltzmann transport (34 atoms, 6 bands, 469 irreducible k-points): 6 s on 4 vCPUs (AMD EPYC).", "Together these used 32 vCPU-minutes."]}}